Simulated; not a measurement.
{"formula": "TiTaW4", "space_group": "Cmmm", "property": "plasma frequency and Fermi velocity", "method": {"name": "r²SCAN", "program": "The DFT code and BoltzTraP2 26.3.1", "known_error": "In our tests on 28 metals, its plasma frequencies missed the measured ones by 13% in the median and were mostly too high, most of all in the magnets Fe and FeSn, at 1.7 and 2.6 times the measured."}, "notes": ["BoltzTraP2 interpolated the bands from 963 irreducible k-points. The sums over the Fermi surface are at 300 K, without spin–orbit coupling. The plasma frequency is Drude's, unscreened. All electrons are taken to have one mean free path λ, which isn't calculated. Correlations that make electrons heavier are left out."], "structure": {"cell": {"a": 4.483, "b": 9.654, "c": 4.49}, "sites": [["Ti", "2a", 0, 0, 0], ["Ta", "2c", 0.5, 0, 0.5], ["W", "4i", 0, 0.3271, 0], ["W", "4j", 0, 0.171, 0.5]], "relaxed_in": "r²SCAN", "starting_structure": "a calculated one from the Alexandria database"}, "values": {"plasma_frequency_eV": 5.86, "rms_fermi_velocity_1e5_m_per_s": 5.68, "resistivity_times_mean_free_path_1e-16_ohm_m2": 8.94, "lowest_plasma_frequency_eV": 4.42, "highest_plasma_frequency_eV": 6.67, "resistivity_times_mean_free_path_along_best_axis_1e-16_ohm_m2": 7.19, "resistivity_times_mean_free_path_along_worst_axis_1e-16_ohm_m2": 15.1}, "ground_state": {"method": "r²SCAN", "program": "dft", "energy_above_hull_meV_per_atom": 14, "magnetic_order": "none"}, "notes_on_the_results": {"notes": ["The plasma frequency is 6.67 eV along c, 6.25 along a and 4.42 along b, with a root mean square of 5.86. On their own k-mesh, these sums have 0.66 states per eV and atom at the Fermi level.", "The resistivity times λ is 7.19 × 10⁻¹⁶ Ω m² along c, 7.67 along a and 15.1 along b, with a harmonic mean of 8.94."]}, "run_times": {"this_property": ["r²SCAN single point with band energies, 3 runs (6 atoms, 480 k-points): from 12 s (bands at 150 k-points) to 26 s (bands at 320 k-points) on 4 vCPUs (AMD EPYC), summing to 60 s.", "r²SCAN single point with band energies, 2 runs (6 atoms, 480 k-points): 7 s (bands at 360 k-points) and 14 s (bands at 963 k-points) on 16 vCPUs (AMD EPYC).", "BoltzTraP2, band interpolation and Boltzmann transport, 3 runs (6 atoms, 7 bands): from 9 s (150 irreducible k-points) to 14 s (963 irreducible k-points) on 4 vCPUs (AMD EPYC), summing to 33 s.", "Together these used 12 vCPU-minutes."]}}